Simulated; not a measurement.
{"formula": "Y2Sc4Se9", "space_group": "P-3c1", "property": "band gap", "method": {"name": "HSE06, without phonons or spin–orbit coupling, but for the values that name the coupling", "program": "dft", "known_error": "In our tests on 150 semiconductors to which it gave 1 to 4 eV, HSE06 missed the measured gap by 0.3 eV on average, and was up to about 1 eV too narrow in ionic ones."}, "notes": ["The change that spin–orbit coupling makes to the gap is from HSE06 made self-consistent with it.", "In our tests on 16 gaps under 4 eV, HSE06 with the coupling was 0.2 eV narrower than measured on average, and it can be 1 eV narrower in an ionic crystal.", "Coordinates of k are in the reciprocal axes of the conventional cell."], "structure": {"cell": {"a": 6.867, "c": 18.722}, "sites": [["Y", "4c", 0, 0, 0.1512], ["Sc", "4d", "1/3", "2/3", 0.01], ["Sc", "4d", "1/3", "2/3", 0.3215], ["Se", "6f", 0.3225, 0, 0.25], ["Se", "12g", 0.0201, 0.3717, 0.9172]], "relaxed_in": "r²SCAN+rVV10", "starting_structure": "a calculated one from the Alexandria database"}, "values": {"band_gap_eV": 2.27, "gap_type": "indirect", "valence_top_at": "Γ", "conduction_bottom_at": "K", "least_direct_gap_eV": 2.39, "least_direct_gap_at": "Γ", "band_gap_with_spin_orbit_eV": 2.15, "conduction_bottom_with_spin_orbit_at": "near k = (0.31, 0.31, 0)", "least_direct_gap_with_spin_orbit_eV": 2.27}, "ground_state": {"method": "r²SCAN+rVV10", "program": "dft", "energy_above_hull_meV_per_atom": 52, "band_gap_eV": 1.71, "magnetic_order": "none"}, "run_times": {"this_property": ["HSE06 single point with band energies (30 atoms, 9 k-points, bands at 4 k-points): 56 s on 32 vCPUs (Intel Xeon).", "r²SCAN+SOC single point with band energies (30 atoms, 9 k-points, with a search for the band edges over many further k-points): 33 s on 16 vCPUs (Intel Xeon).", "HSE06+SOC single point with band energies (30 atoms, 9 k-points, bands at 1 k-point): 3.0 min on 32 vCPUs (Intel Xeon).", "r²SCAN single point (30 atoms, 36 k-points): 16 s on 4 vCPUs (AMD EPYC).", "r²SCAN single point (30 atoms, 72 k-points): 11 s on 16 vCPUs (AMD EPYC).", "r²SCAN single point with band energies, 2 runs (30 atoms, 36 k-points): 11 s (bands at 15 k-points) and 11 s (bands at 6 k-points) on 16 vCPUs.", "Together these used 2.4 vCPU-hours."]}}